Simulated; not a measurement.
{"material": "amorphous Zr₅₇Mg₄₃ oxide", "nominal_atomic_percent": {"Mg": 16.73, "O": 61.09, "Zr": 22.18}, "how_its_cells_were_made": "The learned potential PET-MAD-S 1.6 cooled 6 melts of about 99 atoms (starting temperature 3500 to 3900 K) at 80 to 740 K/ps, with its pressure corrected to DFT's, to 45% of their starting temperature, and then to 300 K in a few ps. VASP, in r²SCAN+rVV10 without spin, then relaxed each glass's atoms and volume at 0 K. Springs kept the hot anions from pairing. So fast a quench leaves more disorder than a real glass has, and the composition may really crystallise or unmix.", "cell": "Number 5 of 6. One cell's values scatter about the glass's.", "atoms_in_the_cell": {"Mg": 16, "O": 60, "Zr": 22}, "structure": {"method": "A learned potential's quench, last relaxed in r²SCAN+rVV10 by our DFT code.", "cubic_cell_side_angstrom": 10.582, "positions_angstrom": {"Mg": [[7.47, 10.27, 5.59], [7.48, 10.24, 8.46], [2.97, 3.14, 4.18], [4.83, 0.64, 9.13], [10.13, 0.11, 7.22], [9.7, 5.04, 9.93], [0.02, 1.02, 4.44], [1.33, 8.63, 5.52], [6.6, 7.39, 4.19], [4.75, 7.77, 9.37], [1.87, 6.31, 3.31], [4.68, 9.63, 0.98], [1.37, 4.35, 6.79], [4.76, 9.37, 6.67], [8.42, 5.84, 2.48], [8.85, 3.16, 4.92]], "O": [[3.52, 10.12, 8.06], [5.52, 4.36, 7.69], [0.43, 9.28, 8.29], [0.04, 3.69, 8.57], [7.48, 6.99, 9.19], [1.06, 10.54, 5.86], [8.45, 6.46, 6.71], [5.95, 5.95, 5.41], [0.5, 1.84, 0.67], [4.76, 3.43, 5.08], [5.8, 0.33, 2.03], [2.45, 4.51, 8.66], [1.35, 2.35, 3.12], [8.03, 4.14, 9.03], [3.97, 6.71, 3.57], [1.35, 1.18, 8.57], [6.55, 1.21, 4.5], [4.13, 0.68, 5.62], [0.56, 7.67, 3.92], [5.66, 4.44, 0.45], [5.96, 9.6, 9.76], [0.8, 4.47, 0.39], [0.23, 7.29, 6.49], [2.5, 6.27, 1.44], [10.05, 4.31, 6.09], [8.68, 10.18, 4.01], [3.41, 9.65, 2.61], [4.29, 4.16, 2.65], [8.76, 9.24, 9.62], [2.04, 2.73, 5.92], [3.34, 0.32, 0.2], [5.9, 9.09, 4.86], [9.52, 1.62, 6.07], [3.23, 3.06, 0.22], [9.3, 2.23, 3.28], [8.13, 4.72, 4.1], [8.87, 7.41, 1.42], [8.57, 9.4, 6.99], [3.23, 8.4, 5.76], [4.12, 5.91, 9.96], [8.37, 1.71, 0.78], [6.39, 6.02, 2.68], [6.63, 2.9, 2.34], [0.14, 5.12, 3.28], [7.4, 3.24, 6.35], [8.98, 1.15, 8.73], [4.09, 2.2, 7.97], [3.67, 1.59, 2.98], [8.84, 4.47, 1.11], [5.2, 7.41, 7.46], [0.56, 10.27, 3.08], [6.2, 0.4, 7.23], [8.55, 7.36, 4.02], [8.48, 9.93, 1.48], [5.47, 7.79, 0.86], [0.09, 6.62, 9.35], [2.26, 5.49, 5.34], [2.79, 8.0, 9.73], [0.78, 9.91, 0.51], [5.71, 2.16, 10.14]], "Zr": [[9.66, 8.75, 2.93], [2.49, 1.07, 6.79], [6.68, 5.99, 7.46], [1.98, 0.5, 1.99], [9.54, 7.81, 8.02], [2.0, 9.76, 9.41], [4.77, 10.52, 3.85], [9.05, 2.94, 7.59], [4.75, 2.44, 1.5], [1.47, 2.86, 9.76], [7.71, 0.98, 2.72], [10.57, 3.49, 2.13], [4.44, 3.94, 9.29], [4.57, 6.0, 1.57], [1.99, 6.12, 10.1], [6.15, 4.36, 3.9], [9.87, 6.13, 5.11], [7.38, 3.37, 0.21], [5.59, 2.28, 6.47], [9.62, 0.31, 10.57], [3.9, 6.59, 5.54], [7.47, 8.23, 0.23]]}}, "density": {"method": "The volume that VASP's r²SCAN+rVV10 gave after the learned potential's quench.", "known_error": "It was 4% from the measured density (root mean square) in 45 oxide glasses and dense films.", "g_per_cm3": 4.7}, "thermal_conductivity": {"method": "Calculated by the harmonic theory of Allen and Feldman, in r²SCAN+rVV10 without spin, by our plane-wave PAW DFT code. That relaxed the cell's atoms again at its volume, to 0.003 eV/Å, and found its force constants by perturbation theory, at 500 eV and Γ. They were interpolated to 4×4×4 wavevectors, with the long-ranged forces of the Born charges. A mode's diffusivity sums its couplings to the others by the heat flux, and we gave that sum's delta function a Gaussian's standard deviation of 1.2 meV, which is four spacings of the lower half of the modes. The modes have Bose–Einstein statistics, and the structure is frozen at every temperature. Anharmonicity, the long free paths of sound waves, any electrons' heat and a film's interfaces are left out.", "known_error": "It usually reads low, and it failed its check on films. For about 55 bulk oxide glasses at room temperature, it gave a median 0.8 of the measured value, and 0.65 to 1.1 for eight in ten. About a quarter of those were measured as diffusivities, which we multiplied by our own heat capacities. For 19 oxide and nitride films the median was 0.8 too, but that range was 0.5 to 1.6, and it predicted the changes between one laboratory's films no better than assuming none. In–Zn and In–Ga–Zn oxides read 0.45 to 0.75, and no oxide of Hf or Zr could be checked. Other temperatures are nearly unchecked, and the cold values can be much lower still, as Si₃N₄'s was at 100 K.", "at_300_k_w_per_m_k": 1.08, "along_x_y_and_z_at_300_k_w_per_m_k": [1.12, 1.02, 1.09], "by_temperature_w_per_m_k": {"100 K": 0.493, "150 K": 0.723, "200 K": 0.887, "250 K": 1.0, "300 K": 1.08, "400 K": 1.17, "500 K": 1.23, "600 K": 1.26}}, "dielectric_response": {"method": "Perturbation theory in r²SCAN+rVV10 by our DFT code, on a shifted 2×2×2 mesh, with the ions' part from the harmonic modes at Γ. One soft mode can dominate that part in a cell.", "known_error": "These weren't themselves checked against measurements. In 356 oxide cells both constants were a median 2% above those of a method in VASP, whose static constant erred by about 25% against measured oxides. That one was 1.6 to 1.8 times too high for five of nine films with much La or Zr, and only 0.4 to 0.6 of the four highest measured constants, those of Nb₂O₅, SrTa₂O₆, LaLuO₃ and a bismuth borate.", "electronic_dielectric_constant": 4.07, "static_dielectric_constant": 19.5, "mean_born_charges_e": {"Mg": 2.11, "O": -2.38, "Zr": 4.96}}, "notes_on_the_results": {"remarks": ["3 of the 6 melts showed Bragg peaks at first, and ended amorphous only when cooled again, faster."]}, "run_times": ["r²SCAN+rVV10 relaxation, perturbation theory with a field and Allen–Feldman sums in our DFT code (98 atoms): 355 s on 16 vCPUs (AMD EPYC)."]}